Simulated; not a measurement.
{"formula": "Cu2WS4", "space_group": "I-42m", "property": "Seebeck coefficient against doping and temperature", "of": {"carriers": "holes"}, "method": {"name": "Boltzmann equation at a constant relaxation time, on HSE06's bands with spin–orbit coupling, as our own script fitted them to its levels and r²SCAN's", "program": "The DFT code and BoltzTraP2 26.3.1"}, "notes": ["BoltzTraP2 interpolated the bands from 122 k-points that symmetry leaves distinct, and misses further points near the edges by about 2 meV.", "Each mass is that of one parabolic band with as many holes and the same conductivity or Seebeck coefficient.", "The values without an axis are for grains of all orientations side by side.", "While one sign of carrier conducts, the coefficient depends on how the relaxation time changes with energy, and not on its length. The second set of values has scattering in proportion to the density of states, which in doped crystals missed measurements by more, nearly always falling short, and sometimes had the wrong sign.", "Doping only moves the Fermi level in the static crystal's bands, which is crude at 10²¹ per cm³. Phonon drag and polarons are left out, and whether the crystal can be so doped or so heated isn't calculated.", "The remaining notes are on the crystal's structure and ground state.", "r²SCAN+rVV10 puts Cu's and Ag's filled d levels too high, so such a compound's gap is typically 0.6 to 1.1 eV too narrow, and can close."], "caution": "Some of these results are doubtful; see the notes after them.", "structure": {"cell": {"a": 5.393, "c": 10.119}, "sites": [["Cu", "4c", 0, 0.5, 0], ["W", "2a", 0, 0, 0], ["S", "8i", 0.239, 0.239, 0.1274]], "relaxed_in": "r²SCAN+rVV10", "starting_structure": "a measured one from the Crystallography Open Database"}, "values": {"net_doping_per_cm3": [1e+18, 1e+19, 1e+20, 1e+21], "seebeck_coefficient_microvolt_per_K": {"300 K": [567, 371, 192, 81], "600 K": [691, 494, 301, 136], "900 K": [754, 556, 360, 177]}, "seebeck_coefficient_with_scattering_by_density_of_states_microvolt_per_K": {"300 K": [493, 297, 117, 45], "600 K": [600, 403, 213, 73], "900 K": [668, 470, 276, 108]}, "seebeck_coefficient_by_axis_microvolt_per_K": {"a": {"300 K": [580, 384, 207, 85], "600 K": [705, 507, 314, 141], "900 K": [763, 565, 368, 181]}, "c": {"300 K": [541, 344, 157, 58], "600 K": [646, 448, 257, 112], "900 K": [716, 518, 324, 153]}}, "conductivity_over_relaxation_time_1e18_per_ohm_m_s": {"300 K": [0.026, 0.26, 2.4, 21], "600 K": [0.022, 0.22, 2.2, 19], "900 K": [0.019, 0.19, 1.9, 17]}, "conductivity_over_relaxation_time_by_axis_1e18_per_ohm_m_s": {"a": {"300 K": [0.026, 0.26, 2.6, 26], "600 K": [0.025, 0.25, 2.5, 24], "900 K": [0.023, 0.23, 2.3, 21]}, "c": {"300 K": [0.025, 0.25, 2.2, 10], "600 K": [0.016, 0.16, 1.5, 9.6], "900 K": [0.011, 0.11, 1.1, 8.3]}}, "fermi_level_below_the_valence_band_top_eV": {"300 K": [-0.1, -0.04, 0.03, 0.16], "600 K": [-0.27, -0.15, -0.03, 0.13], "900 K": [-0.48, -0.3, -0.11, 0.1]}, "conductivity_mass_in_electron_masses": {"300 K": [1.1, 1.1, 1.2, 1.3], "600 K": [1.3, 1.3, 1.3, 1.5], "900 K": [1.5, 1.5, 1.5, 1.6]}, "seebeck_mass_in_electron_masses": {"300 K": [1.8, 1.8, 1.9, 2.8], "600 K": [2.3, 2.3, 2.4, 2.7], "900 K": [2.5, 2.5, 2.5, 2.6]}, "highest_power_factor_over_relaxation_time_1e10_W_per_m_K2_s": {"300 K": 14, "600 K": 36, "900 K": 53}, "doping_at_that_power_factor_per_cm3": {"300 K": 7e+20, "600 K": 9e+20, "900 K": 1e+21}, "seebeck_coefficient_at_that_power_factor_microvolt_per_K": {"300 K": 97, "600 K": 144, "900 K": 177}, "with_a_coefficient_of_at_least_100_microvolt_per_K": {"highest_power_factor_over_relaxation_time_1e10_W_per_m_K2_s": {"300 K": 14}, "doping_at_that_power_factor_per_cm3": {"300 K": 7e+20}, "seebeck_coefficient_at_that_power_factor_microvolt_per_K": {"300 K": 101}}, "gap_of_these_bands_eV": 2.31}, "ground_state": {"method": "r²SCAN+rVV10", "program": "dft", "energy_above_hull_meV_per_atom": 39, "magnetic_order": "none"}, "notes_on_the_results": {"notes": ["The bands are r²SCAN's, corrected by a fit to HSE06's own levels at 54 k-points. Near the edges the fit misses a point that is left out of it by about 2 meV, on average.", "The bands have a gap of 2.31 eV, against a gap of 1.60 eV in r²SCAN with spin–orbit coupling.", "Within 0.3 eV of their top, the valence bands have maxima at the zone-boundary point k = (0.5, 0.5, 0) (2 valleys) and at the zone-boundary point k = (0.5, 0.5, 0) (2 valleys, 0.11 eV lower). Here k is in the reciprocal axes of the conventional cell. Valleys with a barrier of under 15 meV between them count as one.", "The highest power factor is sought among the dopings of 10¹⁷ to 10²¹ per cm³ that give the coefficient the carriers' own sign, and leave the Fermi level within 0.5 eV of the gap. At 900 K it is still rising at one of those limits. At 300 K its coefficient is under 100 μV/K in size, so the carriers' own conduction of heat would leave a poor thermoelectric."], "on_the_method": {"known_error": "In our only tests with gaps over 1 eV in r²SCAN, on three oxides and TiCoSb, whose gaps reach 2.2 eV, it fell short of all 14 measured coefficients, typically by a third."}}, "run_times": {"this_property": ["r²SCAN single point, 2 runs (7 atoms): 7 s (75 k-points) and 10 s (245 k-points) on 4 vCPUs (AMD EPYC).", "r²SCAN single point with band energies, 3 runs (7 atoms, 75 k-points): from 9 s (bands at 12 k-points) to 14 s (bands at 63 k-points) on 4 vCPUs (AMD EPYC), summing to 34 s.", "r²SCAN+SOC single point with band energies, 3 runs (7 atoms, 75 k-points): from 11 s (bands at 30 k-points) to 21 s (bands at 42 k-points) on 16 vCPUs (AMD EPYC), summing to 53 s.", "r²SCAN+SOC single point with band energies, 2 runs (7 atoms, 75 k-points): 18 s (bands at 8 k-points) and 18 s (bands at 4 k-points) on 4 vCPUs (AMD EPYC).", "Gaussian-process model of a hybrid's correction to the bands, 3 runs: 2 to 3 s each on 4 vCPUs (AMD EPYC), summing to 7 s.", "HSE06+SOC single point with band energies, 2 runs (7 atoms, 32 k-points, light settings): 2.0 min (bands at 20 k-points) and 2.5 min (bands at 26 k-points) on 16 vCPUs (AMD EPYC).", "BoltzTraP2, band interpolation and Boltzmann transport (7 atoms, 16 bands, 122 irreducible k-points): 9 s on 4 vCPUs (AMD EPYC).", "BoltzTraP2, band interpolation and search for valleys (7 atoms, 16 bands, 122 irreducible k-points): 4 s on 4 vCPUs (AMD EPYC).", "Together these used 93 vCPU-minutes."]}}